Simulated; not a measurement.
{"formula": "C10H7F2N3O", "space_group": "P-1", "property": "spin–orbit splittings at the band edges", "method": {"name": "r²SCAN with spin–orbit coupling", "program": "dft", "known_error": "In our tests on 11 semiconductors with no atom heavier than tellurium, r²SCAN's split-off energies were typically 5% under the measured ones (in Carrier and Wei, arXiv:cond-mat/0403409), while its gaps are usually too narrow, and its spin splittings have had only one test against measurement (Sakano et al., arXiv:1205.3005)."}, "notes": ["The bands, and so the gap, were made self-consistent with spin–orbit coupling, with no atom moved.", "The crystal has an inversion, which with time reversal keeps every level twofold, so no band's spins are split.", "Coordinates of k are in the reciprocal axes of the conventional cell.", "The remaining notes are on the crystal's structure and ground state.", "In a crystal of molecules, the gap in r²SCAN+rVV10 was typically 35 to 45% narrower than by G₀W₀ in our tests."], "structure": {"cell": {"a": 4.65, "b": 9.672, "c": 10.361, "alpha": 77.29, "beta": 80.61, "gamma": 89.08}, "sites": [["C", "2i", 0.0635, 0.3141, 0.2605], ["C", "2i", 0.1072, 0.1647, 0.1073], ["C", "2i", 0.0961, 0.7588, 0.9619], ["C", "2i", 0.1408, 0.6025, 0.8047], ["C", "2i", 0.1654, 0.4166, 0.6599], ["C", "2i", 0.1896, 0.1973, 0.2196], ["C", "2i", 0.2169, 0.6434, 0.9167], ["C", "2i", 0.2091, 0.153, 0.6909], ["C", "2i", 0.2781, 0.4748, 0.7673], ["C", "2i", 0.3905, 0.8478, 0.435], ["H", "2i", 0.0702, 0.6026, 0.314], ["H", "2i", 0.0046, 0.1257, 0.7574], ["H", "2i", 0.1595, 0.7893, 0.0477], ["H", "2i", 0.208, 0.496, 0.5656], ["H", "2i", 0.2008, 0.8846, 0.4919], ["H", "2i", 0.3502, 0.1354, 0.2714], ["H", "2i", 0.3739, 0.5815, 0.9698], ["O", "2i", 0.4744, 0.4161, 0.8221], ["N", "2i", 0.3042, 0.2871, 0.6406], ["N", "2i", 0.3967, 0.0639, 0.6447], ["N", "2i", 0.4354, 0.7114, 0.44], ["F", "2i", 0.1467, 0.3453, 0.3692], ["F", "2i", 0.2333, 0.0541, 0.0633]], "relaxed_in": "r²SCAN+rVV10", "starting_structure": "a measured one from the Crystallography Open Database"}, "values": {"r²SCAN_gap_without_the_coupling_eV": 3.44, "r²SCAN_gap_with_the_coupling_eV": 3.44, "valence_top_at": "zone-boundary point k = (0.5, −0.5, 0)", "conduction_bottom_at": "near k = (0.25, −0.17, 0.25)", "valence_spin_splitting_meV": 0, "valence_spin_splitting_coefficient_α_eV_Å": 0, "conduction_spin_splitting_meV": 0, "conduction_spin_splitting_coefficient_α_eV_Å": 0}, "ground_state": {"method": "r²SCAN+rVV10", "program": "dft", "energy_above_hull_meV_per_atom": 338, "magnetic_order": "none"}, "notes_on_the_results": {"notes": ["Without the coupling, neither edge is a threefold level that lies clear of the other bands, so no split-off energy is given.", "The remaining notes are on the crystal's structure and ground state.", "Its volume ends 9% smaller than in the measured structure from which it began. The calculation leaves out thermal and zero-point expansion."]}, "run_times": {"this_property": ["r²SCAN single point, 2 runs (46 atoms): 7 s (24 k-points) and 39 s (90 k-points) on 16 vCPUs.", "r²SCAN single point with band energies, 3 runs (46 atoms, 24 k-points): from 7 s (bands at 15 k-points) to 20 s (bands at 102 k-points) on 16 vCPUs (AMD EPYC), summing to 39 s.", "r²SCAN+SOC single point with band energies (46 atoms, 24 k-points, with a search for the band edges over many further k-points): 22 s on 16 vCPUs (AMD EPYC).", "Together these used 29 vCPU-minutes."]}}